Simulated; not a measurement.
{"formula": "Y5Ir4Au", "space_group": "P4/mmm", "property": "Bader charges", "method": {"name": "r²SCAN, with Bader's analysis of the density", "program": "our DFT code", "known_error": "In our tests on over 100 crystals, our DFT code's and VASP's mean charges of an element differed by 0.01 e in the median, and by about 0.3 e at most, in perchlorates, where our DFT code's match a calculation with all the electrons."}, "notes": ["Sites are numbered by element in the order of the structure's list, and are given only where an element's atoms differ by 0.05 e or more.", "A Bader charge is not an oxidation state: in a salt it's usually smaller, and in an alloy it also counts how the atoms share the space.", "Our own script averages the atoms' charges, and gives any maximum of the density on a bond between two like atoms of a non-metal or metalloid to those atoms.", "Electrons between the atoms, as in an electride, count as an atom's unless the density has a maximum there.", "The values leave out spin–orbit coupling."], "caution": "The crystal's structure or ground state is in some doubt; see the notes after the results.", "structure": {"cell": {"a": 3.411, "c": 17.678}, "sites": [["Y", "1a", 0, 0, 0], ["Y", "2g", 0, 0, 0.1943], ["Y", "2g", 0, 0, 0.389], ["Ir", "2h", 0.5, 0.5, 0.0976], ["Ir", "2h", 0.5, 0.5, 0.2941], ["Au", "1d", 0.5, 0.5, 0.5]], "relaxed_in": "r²SCAN", "starting_structure": "a calculated one from the Alexandria database"}, "values": {"mean_charges_e": {"Y": 1.7, "Ir": -1.77, "Au": -1.4}, "charges_of_unlike_sites_e": {"Ir1": -1.73, "Ir2": -1.81}, "mean_basin_volumes_Å3": {"Y": 14.0, "Ir": 26.8, "Au": 28.3}}, "ground_state": {"method": "r²SCAN", "program": "our DFT code", "energy_above_hull_meV_per_atom": 0, "magnetic_order": "antiferromagnetic", "kind_of_order_is_decided_in_this_method": false}, "notes_on_the_results": {"notes": ["The remaining notes are on the crystal's structure and ground state.", "The magnetic order is undecided, since the lowest states are too close to rank with confidence. DFT often gives a metal weak moments that the real one lacks, so this one's may not be real."]}, "run_times": {"this_property": ["Our DFT code, r²SCAN single point with Bader charges (10 atoms, 400 k-points, spin-polarised): 5.7 min on 4 vCPUs (Intel Xeon)."]}}